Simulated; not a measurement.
{"formula": "Pd4Te", "space_group": "Fdd2", "property": "orbital make-up of the electronic states", "method": {"name": "r²SCAN, with Löwdin's projections of the states", "program": "our DFT code", "known_error": "In our tests on 61 crystals, our DFT code and VASP agreed within 0.05 eV on a centre and 1 point on a share nine times in ten, but another choice of orbitals often changes a share by 10 to 60% of itself, and typically moves a centre by 0.1 eV, or by 0.3 for an early metal's d and 0.7 for a metal's p."}, "notes": ["Our DFT code projects the states on free atoms' orbitals, made orthogonal by Löwdin's method, and our own script averages over energy, so counts and shares are approximate.", "A shell's centre is the mean energy of the middle 80% of its filled states, over all its element's atoms, and its marks are the means around their 10% and 90% points. Its count includes its share of the bonds, so a formally empty shell has one too.", "Energies are from the Fermi level, and states are counted down to −12 eV, or −17 for Te 5s and Te 5p. A shell may have gaps between its marks, so its centre is a mean and needn't be a level. Weight in a distant band can pull a mark far out, and the centre too.", "Densities of states are of both spins, and are converged to about 5%, except beside narrow peaks and in dips. Those at the Fermi level are averaged over about 0.1 eV, so beside a steep edge they take in its tail.", "The rest of the states lies in shells that aren't named, such as most elements' outer s, or in no orbital, as between the atoms. Most metals' empty p shells aren't projected on, so their neighbours' counts and shares take in part of that weight.", "These states are calculated without spin–orbit coupling, which would split Te 5p."], "structure": {"cell": {"a": 9.71, "b": 13.206, "c": 5.167}, "sites": [["Pd", "16b", 0.0548, 0.1977, 0], ["Pd", "16b", 0.0553, 0.1051, 0.5153], ["Te", "8a", 0, 0, 0.0886]], "relaxed_in": "r²SCAN", "starting_structure": "a calculated one from the Alexandria database"}, "values": {"filled_shells": {"Pd 4d": {"electrons_per_atom": 9.3, "centre_eV": -2.56, "lower_mark_eV": -4.6, "upper_mark_eV": -0.8}, "Te 5s": {"electrons_per_atom": 1.7, "centre_eV": -12.51, "lower_mark_eV": -13.3, "upper_mark_eV": -4.2}, "Te 5p": {"electrons_per_atom": 3.8, "centre_eV": -5.21, "lower_mark_eV": -6.6, "upper_mark_eV": -1.1}}, "states_at_the_fermi_level_per_eV_per_atom": 0.65, "mean_states_per_eV_per_atom_in_ranges_from_the_fermi_level": {"−1.5 to 0 eV": 1.38, "−0.3 to 0 eV": 0.71, "0 to 0.3 eV": 0.51, "0 to 1.5 eV": 0.35}, "shares_at_the_fermi_level_percent": {"Pd 4d": 66, "Te 5p": 20, "Te 5s": 3, "the rest": 12}, "states_at_the_fermi_level_per_eV_per_atom_of_its_element": {"Pd 4d": 0.54, "Te 5s": 0.087, "Te 5p": 0.63}}, "ground_state": {"method": "r²SCAN", "program": "our DFT code", "energy_above_hull_meV_per_atom": 49, "magnetic_order": "none"}, "notes_on_the_results": {"notes": ["Within 1.5 eV of the Fermi level the density of states, per eV and atom and averaged over about 0.1 eV, is highest (2.02) at −0.80 eV. Within 1.5 eV of the Fermi level it is lowest (0.21) at +0.95 eV.", "The remaining notes are on the crystal's structure and ground state.", "Another structure of this formula, one built by analogy with a form of Pd₄Se, in space group P-42_1c, lies 8 meV per atom below the crystal."]}, "run_times": {"this_property": ["Our DFT code, r²SCAN single point with density of states (10 atoms, 8×8×8 k-mesh, 15×15×15 k-mesh for the density of states): 80 s on 16 vCPUs (AMD EPYC)."]}}